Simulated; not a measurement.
{"formula": "K2YAcSe4", "space_group": "P2/m", "property": "refractive index and optical absorption", "method": {"name": "r²SCAN+rVV10 by independent particles, moved to HSE06's gap, without excitons, local fields, phonons or spin–orbit coupling", "program": "dft", "known_error": "In our tests on 54 crystals with direct gaps over 1.2 eV, it missed the refractive index measured below the gap by 3% on average, while Abbe numbers were about a quarter too high, and absorption near the edge was often only half the measured."}, "notes": ["The onsets share the error of HSE06's gap. In our tests on 150 semiconductors to which it gave 1 to 4 eV, HSE06 missed the measured gap by 0.3 eV on average, and was up to about 1 eV too narrow in ionic ones.", "The remaining notes are on the crystal's structure and ground state.", "The gap in r²SCAN+rVV10 is typically 20 to 30% too narrow, by our tests.", "With spin–orbit coupling a gap in r²SCAN+rVV10 is usually too narrow, so it needn't be nearer the real one than the gap without."], "caution": "Some of these results are doubtful; see the notes after them.", "values": {"refractive_index_at_long_wavelengths": 2.22, "electronic_permittivity": 4.93, "refractive_index_at_589_nm": 2.35, "refractive_index_at_589_nm_by_polarisation": {"perpendicular to the ab plane": 2.25, "along b": 2.39, "along a": 2.41}, "birefringence_at_long_wavelengths": 0.116, "birefringence_at_589_nm": 0.156, "abbe_number": 12, "onset_of_direct_absorption_at_1_per_μm_eV": 3.29, "onset_above_band_gap_eV": 0.35, "onset_of_direct_absorption_at_10_per_μm_eV": 3.59, "direct_absorption_at_589_nm_per_μm": 0, "efficiency_of_an_ideal_solar_cell_0.5_μm_thick_by_direct_absorption_percent": 2.2}, "structure": {"cell": {"a": 7.579, "b": 4.365, "c": 7.981, "beta": 108.37}, "sites": [["K", "1a", 0, 0, 0], ["K", "1e", 0.5, 0.5, 0], ["Y", "1f", 0, 0.5, 0.5], ["Ac", "1g", 0.5, 0, 0.5], ["Se", "2m", 0.2208, 0, 0.7104], ["Se", "2n", 0.2422, 0.5, 0.2816]], "relaxed_in": "r²SCAN+rVV10", "starting_structure": "a calculated one from the Alexandria database"}, "ground_state": {"method": "r²SCAN+rVV10", "program": "dft", "energy_above_hull_meV_per_atom": 23, "magnetic_order": "none"}, "notes_on_the_results": {"notes": ["Every transition is moved up by 0.48 eV, which makes the least direct gap 2.97 eV, as in HSE06. The band gap in HSE06 is 2.94 eV, and without phonons nothing is absorbed between the two.", "The transition across r²SCAN+rVV10's least direct gap, at Γ, is forbidden or nearly so: its Kane energy 2|p|²/m is under 0.01 eV. The first transition at that point whose mean Kane energy is 1 eV or more lies 0.62 eV higher.", "Direct absorption that is under 1 per μm, but can still matter in a thick piece, begins at the least direct gap of 2.97 eV.", "Some polarisation reaches 1 per μm at 3.22 eV, and at 3.41 eV all of them do, a spread of 0.19 eV. The first polarisation lies along b and the last perpendicular to the ab plane, 90° apart.", "Up to 10 eV, the mean ε₂, smoothed by 0.1 eV, has peaks of 6.1 at 4.2 eV and 7.9 at 6.8 eV.", "Sunlight (AM1.5G) offers 2.2 mA/cm² above the band gap of 2.94 eV, of which a film 500 nm thick on a mirror, with no reflection at its front, absorbs 0.9. With only the radiative loss of a perfect absorber with that gap, a film's efficiency would be 2.2%.", "Spin–orbit coupling, which is left out, narrows the least direct gap by 0.16 eV, and may move the onsets by as much."]}, "run_times": {"this_property": ["HSE06 single point with band energies (8 atoms, 48 k-points, bands at 6 k-points): 26 s on 16 vCPUs (Intel Xeon).", "r²SCAN+rVV10 single point with independent-particle optics, 2 runs (8 atoms, 72 k-points): 36 s (1 k-point for the optics, 33 empty bands) and 7.7 min (61 empty bands, k·p interpolation between the k-points) on 4 vCPUs (Intel Xeon).", "Together these used 40 vCPU-minutes."]}}